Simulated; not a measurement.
{"formula": "Pa3Pd2Si4", "space_group": "C2/m", "property": "relaxed structure and formation energy", "method": {"name": "r²SCAN", "program": "dft", "known_error": "On compounds of Pa to Cm in our tests, with or without rVV10, it missed over 50 measured formation enthalpies by 0.07 to 0.08 eV per atom and 147 volumes by 2.2% on average. Its competing phases and elements may have used any of our builds. Put on one zero, their energies agreed within 0.13 meV per atom in nine of ten, but about one magnetic run in fifty ended in another state."}, "notes": ["A learned potential took the relaxation's first steps, and DFT finished it. No distortion of lower symmetry was looked for, except any that an order of spins or orbitals brings, so the crystal may be unstable against one.", "The values with spin–orbit coupling rest on a further run, with no atom moved. All the others leave it out. With Pa to Cm we haven't tested the coupling's effect on the formation energy against measurement, and it can differ much between functionals and between programs.", "The hull is built from a list of measured and predicted phases of these elements, in the same method. Most of those were relaxed by a learned potential and then loosely by DFT, which in a few left the potential's cell as it was.", "In our tests the cohesive energies of 22 transition metals missed by 0.4 eV per atom on average, and a compound carries its elements' errors in proportion.", "In our tests the cohesive energies of Th to Cm missed by up to 1 eV per atom.", "The states at the Fermi level are averaged over about 0.1 eV.", "A label such as Pa1 counts that element's sites, in the structure's order.", "Our list of phases has no other structure of this formula, so none was compared.", "Few compounds of Pa have been made, so a missing competing phase is likelier than usual.", "Protactinium has no stable isotope, so this crystal is radioactive.", "DFT can miss strong correlation in the 5f bands of protactinium, so the real states at the Fermi level may be quite different."], "structure": {"cell": {"a": 10.563, "b": 4.138, "c": 8.118, "beta": 103.05}, "sites": [["Pa", "2a", 0, 0, 0], ["Pa", "4i", 0.3362, 0, 0.3238], ["Pd", "4i", 0.3823, 0, 0.7148], ["Si", "4i", 0.0601, 0, 0.396], ["Si", "4i", 0.278, 0, 0.9478]], "relaxed_in": "r²SCAN", "before_relaxation": {"source": "a calculated one from the Alexandria database", "space_group": "C2/m", "cell": {"a": 10.573, "b": 4.161, "c": 8.148, "beta": 103.63}, "sites": [["Pa", "2a", 0, 0, 0], ["Pa", "4i", 0.3371, 0, 0.3241], ["Pd", "4i", 0.381, 0, 0.7143], ["Si", "4i", 0.0599, 0, 0.3961], ["Si", "4i", 0.2777, 0, 0.9483]]}}, "values": {"formation_energy_eV_per_atom": -0.71, "energy_above_hull_meV_per_atom": 0, "cohesive_energy_eV_per_atom": 5.82, "band_gap_eV": 0.0, "states_at_fermi_level_per_eV_per_atom": 0.86, "unenhanced_sommerfeld_coefficient_mJ_per_K2_per_mol_of_atoms": 2.03, "density_g_per_cm3": 9.78, "volume_Å3_per_atom": 19.21, "magnetic_order": "none", "formation_energy_with_spin_orbit_eV_per_atom": -0.74, "band_gap_with_spin_orbit_eV": 0.0, "states_at_fermi_level_with_spin_orbit_per_eV_per_atom": 0.94, "dimensions_of_bonding": 3, "is_polar": false, "nearest_neighbours_Å": {"Si–Si": 2.33, "Pd–Si": 2.39, "Pa–Si": 2.97}, "neighbours": {"Pa1": "8 Si (2 at 3.06, 4 at 3.08 and 2 at 3.13 Å) and 4 Pd at 3.14 Å", "Pa2": "8 Si at 2.97 to 3.10 Å and 4 Pd (3 at 3.06 and 1 at 3.10 Å)", "Pd": "3 Si at 2.39 Å and 6 Pa (3 at 3.06, 1 at 3.10 and 2 at 3.14 Å)", "Si1": "1 Si at 2.33 Å, 2 Pd at 2.39 Å and 6 Pa (2 at 3.09, 3 at 3.10 and 1 at 3.13 Å)", "Si2": "2 Si at 2.36 Å, 1 Pd at 2.39 Å and 6 Pa at 2.97 to 3.08 Å"}, "shortest_distances_of_other_pairs_Å": {"Pa–Pa": 3.91}, "lowest_mixture_of_other_formulas": [{"formula": "Pa2PdSi3", "space_group": "Pmm2", "share_of_atoms": 0.533, "formation_energy_eV_per_atom": -0.667, "structure_is_by_analogy": true}, {"formula": "Pa3Pd2Si3", "space_group": "Cmcm", "share_of_atoms": 0.356, "formation_energy_eV_per_atom": -0.697, "structure_is_from": "OQMD"}, {"formula": "PaPd2Si2", "space_group": "I4/mmm", "share_of_atoms": 0.111, "formation_energy_eV_per_atom": -0.812, "structure_is_by_analogy": true}], "energy_above_that_mixture_meV_per_atom": -16}, "notes_on_the_results": {"notes": ["The formation energy is relative to tetragonal Pa, fcc Pd (ferromagnetic in r²SCAN, unlike the real metal; the moments lower that metal by about 10 meV per Pd atom) and diamond Si.", "The relaxed crystal is itself among the listed phases, one from Alexandria.", "No lower state came from starting with parallel or opposed spins."]}, "run_times": {"relaxation_and_ground_state": ["The learned potential PET-MAD, first guess at the structure, which DFT may not use (9 atoms): 14 s on 4 vCPUs (AMD EPYC).", "r²SCAN single point, 3 runs (9 atoms): from 20 s to 27 s (both of those: 288 k-points, light settings) on 4 vCPUs (Intel Xeon), summing to 71 s.", "r²SCAN single point, 8 runs: from 7 s (9 atoms, 288 k-points, spin-polarised, light settings) to 49 s (18 atoms, 144 k-points, spin-polarised, light settings) on 16 vCPUs, summing to 3.8 min.", "r²SCAN relaxation (9 atoms, 240 k-points, 6 steps): 21 s on 16 vCPUs (Intel Xeon).", "r²SCAN single point with band energies (9 atoms, 288 k-points, bands at 369 k-points): 14 s on 16 vCPUs (Intel Xeon).", "r²SCAN single point with density of states (9 atoms, 128 k-points, 1,024-point k-mesh for the density of states): 13 s on 16 vCPUs (Intel Xeon).", "r²SCAN+SOC single point with density of states (9 atoms, 128 k-points, 1,024-point k-mesh for the density of states): 40 s on 16 vCPUs (Intel Xeon).", "Together these used 89 vCPU-minutes."]}}